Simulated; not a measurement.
{"formula": "Ca2Pt2In3", "space_group": "C2/m", "property": "orbital make-up of the electronic states", "method": {"name": "r²SCAN, with Löwdin's projections of the states", "program": "our DFT code", "known_error": "In our tests on 61 crystals, our DFT code and VASP agreed within 0.05 eV on a centre and 1 point on a share nine times in ten, but another choice of orbitals often changes a share by 10 to 60% of itself, and typically moves a centre by 0.1 eV, or by 0.3 for an early metal's d and 0.7 for a metal's p."}, "notes": ["Our DFT code projects the states on free atoms' orbitals, made orthogonal by Löwdin's method, and our own script averages over energy, so counts and shares are approximate.", "A shell's centre is the mean energy of the middle 80% of its filled states, over all its element's atoms, and its marks are the means around their 10% and 90% points. Its count includes its share of the bonds, so a formally empty shell has one too.", "Energies are from the Fermi level, and states are counted down to −12 eV, or −17 for In 5s and In 5p. A shell may have gaps between its marks, so its centre is a mean and needn't be a level. Weight in a distant band can pull a mark far out, and the centre too.", "Densities of states are of both spins, and are converged to about 5%, except beside narrow peaks and in dips. Those at the Fermi level are averaged over about 0.1 eV, so beside a steep edge they take in its tail.", "The rest of the states lies in shells that aren't named, such as most elements' outer s, or in no orbital, as between the atoms. Most metals' empty p shells aren't projected on, so their neighbours' counts and shares take in part of that weight.", "The empty d shell of Ca is projected on for the shares, and not for the counts.", "The d shell of Ca is wide enough to take in part of the neighbours' states, so its weight at the Fermi level can be too high.", "These states are calculated without spin–orbit coupling, which would split In 5p and Pt 5d."], "values": {"filled_shells": {"Pt 5d": {"electrons_per_atom": 9.2, "centre_eV": -3.32, "lower_mark_eV": -4.5, "upper_mark_eV": -2.2}, "In 5s": {"electrons_per_atom": 1.3, "centre_eV": -5.92, "lower_mark_eV": -8.5, "upper_mark_eV": -1.5}, "In 5p": {"electrons_per_atom": 2.4, "centre_eV": -3.04, "lower_mark_eV": -6.7, "upper_mark_eV": -0.5}}, "states_at_the_fermi_level_per_eV_per_atom": 0.34, "mean_states_per_eV_per_atom_in_ranges_from_the_fermi_level": {"−1.5 to 0 eV": 0.4, "−0.3 to 0 eV": 0.39, "0 to 0.3 eV": 0.35, "0 to 1.5 eV": 0.4}, "shares_at_the_fermi_level_percent": {"In 5p": 48, "Ca 3d": 20, "Pt 5d": 13, "In 5s": 5, "the rest": 14}, "states_at_the_fermi_level_per_eV_per_atom_of_its_element": {"Ca 3d": 0.24, "Pt 5d": 0.15, "In 5s": 0.043, "In 5p": 0.38}}, "structure": {"cell": {"a": 10.508, "b": 4.419, "c": 7.499, "beta": 113.97}, "sites": [["Ca", "4i", 0.3519, 0, 0.2128], ["Pt", "4i", 0.3639, 0, 0.7956], ["In", "2a", 0, 0, 0], ["In", "4i", 0.1318, 0, 0.4487]], "relaxed_in": "r²SCAN", "starting_structure": "a calculated one from the Open Quantum Materials Database"}, "ground_state": {"method": "r²SCAN", "program": "our DFT code", "energy_above_hull_meV_per_atom": 53, "magnetic_order": "none"}, "notes_on_the_results": {"notes": ["Within 1.5 eV of the Fermi level the density of states, per eV and atom and averaged over about 0.1 eV, is highest (0.56) at +0.70 eV. Within 1.5 eV of the Fermi level it is lowest (0.29) at +1.35 eV."]}, "run_times": {"this_property": ["Our DFT code, r²SCAN single point with density of states, 2 runs (7 atoms, 405 k-points, 2,560-point k-mesh for the density of states): 30 to 35 s each on 16 vCPUs (AMD EPYC).", "Of these, the runs added for the analysis of the shells (methods run: r²SCAN) used 9.3 vCPU-minutes.", "Of these, the runs added for the analysis of the Fermi level (methods run: r²SCAN) used 8.0 vCPU-minutes.", "A calculation may also rest on runs that weren't added for it."]}}